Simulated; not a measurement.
{"series": "the N 1s line of a film, from that of the GaN beside it, by the film", "what_changes": "the film or its model, and with it the interfaces' bonds and dipoles", "about": "These values are gathered from the members' own records, and the series may have further members that aren't given here. A pair of members is compared in the methods that have both. The methods disagree on it if two put it in opposite orders, each by more than any stated margin, and it's otherwise too close to tell if one is within that margin. Signs are counted likewise. A percentage is null where the mean size is within the margin. Agreement between methods doesn't show that they're right.", "quantities": [{"quantity": "the shift between their mean lines, in eV", "methods_and_checks": ["XPS binding energies by ΔSCF in VASP 6.6.1, with plane waves to 420 eV and PAW potentials, in the screened hybrid HSE06, the meta-GGA r²SCAN and the GGA PBEsol, each self-consistent. A binding energy is the total energy with one core electron taken from one atom, less the ground state's, with the atoms held. The valence electrons relax about the hole. The hole is spherical and has no spin, and the other core electrons are frozen, so there are no multiplets, spin–orbit splittings, satellites or widths. The structures were relaxed beforehand in our DFT code's HSE06. The runs have the one k-point (¼, ¼, ¼). The electron leaves the cell, and the hole's periodic images are removed by this study's own solution of Komsa and Pasquarello's model, with the layers' calculated optical permittivities. That leaves a lone hole at its nearest interface, with the thick layer on each side going on for ever, and with any layer of under 8.5 Å between them as it is. No layer has free carriers. Each binding energy is calculated as a difference from the same line in a gas, and put on an absolute scale by the measured N 1s at 405.56 eV in NH₃ (as given in Huang, J. Chem. Theory Comput., 20, 7990, 2024). A shift uses no measured value. The valence edge of GaN is its bulk's, at the layer's middle in the clean stack, in each functional's own bands, and a crystal's includes spin–orbit coupling. Its distance from this cell's last filled level is our DFT code's, with r²SCAN's for PBEsol. A measurement from the Fermi level is higher by that level's height over the edge. Against measurements, this study's HSE06 values (r²SCAN's at metals) were off on average by 0.32 eV (28.4%) in 55 shifts of atoms at interfaces or defects (with the right sign in 50 of the 51 of 0.3 eV or more), 0.33 eV (12.1%) in 16 shifts between layers (with the right sign in 16 of the 16 of 0.3 eV or more) and 0.42 eV (42% of a typical shift of 1 eV) in 38 lines counted from another element's or from a metal's Fermi level. Our marks are 25% with nine right signs in ten for each of the first two groups, and 0.5 eV for the third. By those, the first misses. Without GeO₂'s values, whose miss led us to change Ge's PAW file, the first group was 0.29 eV (26.6%) off, and the first misses. 49 more measured values have no calculated one. A measured peak's assignment to a bonding is itself often inferred, and some were measured on another shell, as Ga's and Ge's 3d. As a test of the frozen core, HSE06's shifts between gas molecules were set against all-electron ΔSCF in PySCF: N 1s was, on average over 5 shifts, 0.07 eV (2%) off. Each value is a layer's mean, in one small model, and atoms of one bonding differ by a few tenths of an eV in a glass. The core is frozen but for the hole."], "members": [{"member": "Al₀.₂₅Ga₀.₇₅N, in a stack of Al₀.₂₅Ga₀.₇₅N on GaN(0001)", "HSE06": -0.06, "r²SCAN": -0.05, "PBEsol": -0.06}, {"member": "Al₀.₅Ga₀.₅N, in a stack of Al₀.₅Ga₀.₅N on GaN(0001)", "HSE06": -0.11, "r²SCAN": -0.08, "PBEsol": -0.13}, {"member": "amorphous Si₃N₄, in a stack of Si₃N₄ on GaN(1-100)", "HSE06": -0.34, "r²SCAN": -0.28, "PBEsol": -0.33}, {"member": "amorphous Si₃N₄, in a stack of Si₃N₄ on the polar faces of GaN", "note": "In our DFT code's HSE06 its barrier for holes from amorphous Si₃N₄ into GaN, at its (0001) face, is 0.10 eV (23%) over the median of 4 laboratories' measurements, which span 1.6 eV. In our DFT code's HSE06 its barrier for holes from GaN into amorphous Si₃N₄, at its (000-1) face, is 0.51 eV (11% of the latter layer's calculated gap) under the median of 2 laboratories' measurements.", "HSE06": 0.13, "r²SCAN": 0.16, "PBEsol": 0.1}], "agreement": {"margin": 0.1, "all methods": {"on_each_member's_sign": {"agree": 1, "disagree": 0, "too_close_to_tell": 3}, "on_each_pair's_order": {"agree": 5, "disagree": 0, "too_close_to_tell": 1}}, "r²SCAN against HSE06": {"on_each_member's_sign": {"agree": 2, "disagree": 0, "too_close_to_tell": 2}, "on_each_pair's_order": {"agree": 5, "disagree": 0, "too_close_to_tell": 1}, "mean_difference": 0.0325, "mean_absolute_difference_as_percent_of_the_mean_size": 20.3, "mean_absolute_difference_in_changes_between_members_as_percent_of_their_mean_size": 10.3}, "PBEsol against HSE06": {"on_each_member's_sign": {"agree": 2, "disagree": 0, "too_close_to_tell": 2}, "on_each_pair's_order": {"agree": 5, "disagree": 0, "too_close_to_tell": 1}, "mean_difference": -0.01, "mean_absolute_difference_as_percent_of_the_mean_size": 9.4, "mean_absolute_difference_in_changes_between_members_as_percent_of_their_mean_size": 9.6}}}]}